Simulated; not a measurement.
{"formula": "Mn2Co6C", "space_group": "Fm-3m", "property": "magnetic ground state among collinear orders", "method": {"name": "r²SCAN", "program": "dft", "known_error": "On metals of V to Ni other than oxides and halides in our tests, it told rightly whether a magnet has a net moment or is an antiferromagnet in 82 of 96, made strong magnets' net moments 14% too large on average, and gave moments to 13 of 22 that have no magnetic order. Its competing phases and elements may have used any of our builds. Put on one zero, their energies agreed within 0.13 meV per atom in nine of ten, but about one magnetic run in fifty ended in another state."}, "notes": ["The moments are spins alone, and a site's is that within a sphere whose radius is about 0.4 of its atom's shortest bond.", "Moments that are too large can reverse the polarisation's sign, as they do in iron.", "r²SCAN puts the magnetic metals Cr, Fe and Co too low in energy beside many of their compounds, so one that has been made can seem unstable, most of all where that element is among its competing phases.", "In our tests r²SCAN made most magnetic metals' net moments too large, a few by over half. A weak moment can be several times too large, and even a large one may not be real."], "caution": "Some of these results are doubtful; see the notes after them.", "structure": {"cell": {"a": 7.263}, "sites": [["Mn", "8c", 0.25, 0.25, 0.25], ["Co", "24e", 0.2576, 0, 0], ["C", "4a", 0, 0, 0]], "relaxed_in": "r²SCAN", "starting_structure": "a calculated one from the Alexandria database"}, "values": {"magnetic_order": "ferromagnetic", "kind_of_order_is_decided_in_this_method": true, "net_moment_μB_per_formula_unit": 14.12, "magnetisation_T": 1.72, "site_moments_μB": {"Mn": 3.54, "Co": 1.23, "C": -0.11}, "spin_polarisation_at_fermi_level_percent": -42, "list_of_orders": [{"order": "parallel spins", "energy_meV_per_magnetic_atom": 0}, {"order": "spins opposed in none of the Co–Co pairs at 2.49 Å and 1/4 of the Co–Mn pairs at 2.57 Å", "energy_meV_per_magnetic_atom": 30}, {"order": "parallel spins on Mn and Co with the smaller Co opposed", "energy_meV_per_magnetic_atom": 31}]}, "ground_state": {"method": "r²SCAN", "program": "dft", "energy_above_hull_meV_per_atom": 180}, "notes_on_the_results": {"notes": ["By their coarse meshes of k-points, the list's energies can be several meV off.", "The polarisation is averaged over about 0.1 eV, and is negative since it favours the minority spin.", "The search of magnetic orders also led to another form, with space group I4/mmm and 10.82 Å³ per atom, which is 12 meV per atom lower, and which the energy above the hull doesn't count. That form is ferromagnetic, with moments of up to 3.57 μB within atomic spheres.", "This is the lowest state, but for one that is told of below, found from 11 collinear starts. The list's distances and energies, per Mn or Co atom, are from rougher runs with fewer k-points, on the structure relaxed from parallel spins. With the two compared states relaxed and with the full k-points, the best other state of short period (spins opposed in 1/3 of the Co–Co pairs at 2.49 Å and 1/3 of Co–Mn at 2.57 Å) lies 38 meV per Mn or Co atom higher. An order that turns over less often, as with two layers up and two down, or unevenly, as with one spin in four, lies closer to parallel spins, at +24 meV per Mn or Co atom with the full k-points, but isn't counted as the best other state. The list leaves out further states, from +56 up.", "The best other state, which lay at +56 meV per Mn or Co atom in the rougher runs, has relaxed into a structure that differs from the ground state's by a strain of up to 3.6% and shifts of up to 0.07 Å. A start with parallel spins that is relaxed from there ends in another form, 12 meV per atom below the one whose results are given here. So the difference between the orders holds a change of structure, and isn't only a coupling of the spins."]}}